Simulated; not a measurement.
{"formula": "RbAgUS3", "space_group": "Cmcm", "property": "a calculation that gave no result", "of": {"calculation": "a core-hole calculation", "settings": {"element": "Rb", "functional": "hse06"}}, "method": {"name": "a core-hole calculation in HSE06, for the crystal as relaxed in r²SCAN+rVV10", "program": "dft"}, "notes": ["The remaining notes are on the crystal's structure and ground state.", "A partly filled 5f shell has several states in r²SCAN, and a calculation can end in one that is up to 0.1 eV per atom above the lowest, with another gap and another ranking of the magnetic orders.", "The ground state's moments on uranium are the spins alone, without the orbital moments that spin–orbit coupling brings. The real moments on uranium, and their order, may be quite different, or they may vanish.", "r²SCAN puts the filled 5f levels of uranium too high and the empty ones too low, so the real gap may be much wider than r²SCAN's.", "r²SCAN+rVV10 can choose the wrong magnetic order, or give one to a crystal that really has none."], "caution": "The crystal's structure or ground state is in some doubt; see the notes after the results.", "structure": {"cell": {"a": 4.108, "b": 14.315, "c": 10.503}, "sites": [["Rb", "4c", 0, 0.2587, 0.25], ["Ag", "4c", 0, 0.5461, 0.25], ["U", "4a", 0, 0, 0], ["S", "4c", 0, 0.9408, 0.25], ["S", "8f", 0, 0.376, 0.5401]], "relaxed_in": "r²SCAN+rVV10", "starting_structure": "a measured one from the Crystallography Open Database"}, "ground_state": {"method": "r²SCAN+rVV10", "program": "dft", "energy_above_hull_meV_per_atom": 0, "magnetic_order": "antiferromagnetic"}, "notes_on_the_results": {"notes": ["The electrons did not reach self-consistency.", "The remaining notes are on the crystal's structure and ground state.", "In its magnetic order, a distortion shifts atoms by up to 0.01 Å, which is averaged out in the structure that is given."]}, "run_times": {"this_calculation": ["HSE06 single point, with its SCF unconverged, 2 runs (12 atoms, 24 k-points, spin-polarised): 47 to 69 s each on 16 vCPUs (AMD EPYC)."]}}